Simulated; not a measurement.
{"material": "amorphous Si₉₃Zr₇ oxynitride with 76% N", "nominal_atomic_percent": {"N": 44.97, "O": 14.2, "Si": 37.97, "Zr": 2.86}, "how_its_cells_were_made": "The learned potential PET-MAD-S 1.6 cooled 6 melts of about 98 atoms (starting temperature 3800 to 4200 K) at 83 to 92 K/ps, with its pressure corrected to DFT's, to 45% of their starting temperature, and then to 300 K in a few ps. VASP, in r²SCAN+rVV10 without spin, then relaxed each glass's atoms and volume at 0 K. Springs kept the hot anions from pairing. So fast a quench leaves more disorder than a real glass has, and the composition may really crystallise or unmix.", "cell": "Number 4 of 6. One cell's values scatter about the glass's.", "atoms_in_the_cell": {"N": 44, "O": 14, "Si": 38, "Zr": 2}, "structure": {"method": "A learned potential's quench, last relaxed in r²SCAN+rVV10 by our DFT code.", "cubic_cell_side_angstrom": 10.403, "positions_angstrom": {"N": [[4.9, 7.75, 1.64], [2.64, 7.11, 6.02], [9.76, 9.14, 7.55], [10.14, 1.19, 5.79], [6.18, 4.48, 7.94], [8.01, 0.66, 7.34], [2.19, 8.98, 2.27], [3.25, 0.77, 9.2], [2.12, 2.09, 5.96], [9.37, 9.83, 2.22], [9.03, 9.29, 4.82], [5.75, 6.71, 9.61], [5.17, 6.26, 4.62], [3.67, 8.61, 10.1], [1.11, 4.62, 2.24], [10.31, 7.14, 3.02], [6.03, 0.44, 5.38], [5.33, 4.22, 0.28], [6.38, 10.06, 2.25], [10.03, 2.33, 1.13], [7.4, 7.78, 3.46], [3.16, 5.74, 10.13], [3.98, 8.83, 4.72], [3.81, 0.3, 1.8], [9.27, 4.64, 4.15], [0.52, 1.82, 8.98], [3.98, 9.4, 7.17], [5.43, 1.81, 7.61], [7.62, 5.88, 5.87], [1.65, 4.48, 6.96], [2.38, 3.02, 0.42], [4.35, 3.88, 5.87], [0.31, 4.72, 10.01], [3.88, 3.27, 8.71], [9.19, 4.47, 7.27], [1.37, 9.71, 5.56], [8.7, 0.25, 9.94], [7.69, 8.16, 0.78], [7.97, 5.71, 9.58], [4.35, 4.3, 2.89], [0.97, 6.8, 8.41], [2.69, 6.57, 3.2], [1.11, 1.12, 3.26], [8.53, 1.94, 3.39]], "O": [[7.49, 8.53, 8.62], [7.35, 4.2, 2.03], [1.39, 0.49, 0.67], [7.32, 2.9, 6.21], [5.76, 2.22, 2.26], [8.62, 3.1, 9.41], [2.21, 4.31, 4.42], [5.59, 1.21, 10.31], [1.71, 9.3, 8.43], [1.29, 7.0, 0.79], [6.56, 3.89, 4.24], [10.04, 8.46, 10.09], [6.32, 8.27, 5.99], [0.11, 6.45, 5.82]], "Si": [[1.28, 0.98, 5.03], [8.97, 9.34, 0.6], [8.39, 9.87, 8.34], [1.92, 1.52, 9.92], [1.51, 7.48, 2.32], [5.16, 9.43, 5.86], [1.44, 6.06, 9.89], [9.22, 4.62, 9.13], [2.71, 4.87, 3.0], [10.36, 5.45, 3.18], [3.66, 7.14, 4.56], [7.98, 3.57, 3.45], [5.1, 4.55, 4.47], [2.64, 3.67, 5.85], [10.05, 9.87, 6.04], [6.31, 5.1, 9.52], [7.45, 4.39, 6.86], [6.67, 7.06, 4.97], [9.47, 1.78, 9.94], [4.35, 7.08, 0.02], [5.72, 3.8, 1.87], [2.1, 0.27, 2.13], [7.33, 7.36, 9.72], [0.8, 3.61, 0.88], [4.94, 3.43, 7.41], [3.72, 9.02, 1.42], [6.75, 1.38, 6.67], [3.27, 9.56, 8.73], [9.26, 5.47, 5.78], [0.4, 8.42, 8.64], [9.89, 1.26, 2.53], [4.64, 1.68, 9.06], [1.45, 6.16, 6.83], [3.63, 4.09, 10.13], [5.4, 0.84, 1.51], [9.13, 8.41, 3.41], [2.76, 8.86, 6.01], [6.5, 8.35, 2.03]], "Zr": [[7.48, 0.18, 3.96], [0.32, 2.63, 7.1]]}}, "density": {"method": "The volume that VASP's r²SCAN+rVV10 gave after the learned potential's quench.", "known_error": "It was 4% from the measured density (root mean square) in 45 oxide glasses and dense films.", "g_per_cm3": 3.08}, "thermal_conductivity": {"method": "Calculated by the harmonic theory of Allen and Feldman, in r²SCAN+rVV10 without spin, by our plane-wave PAW DFT code. That relaxed the cell's atoms again at its volume, to 0.003 eV/Å, and found its force constants by perturbation theory, at 500 eV and Γ. They were interpolated to 4×4×4 wavevectors, with the long-ranged forces of the Born charges. A mode's diffusivity sums its couplings to the others by the heat flux, and we gave that sum's delta function a Gaussian's standard deviation of 1.8 meV, which is four spacings of the lower half of the modes. The modes have Bose–Einstein statistics, and the structure is frozen at every temperature. Anharmonicity, the long free paths of sound waves, any electrons' heat and a film's interfaces are left out.", "known_error": "It usually reads low, and it failed its check on films. For about 55 bulk oxide glasses at room temperature, it gave a median 0.8 of the measured value, and 0.65 to 1.1 for eight in ten. About a quarter of those were measured as diffusivities, which we multiplied by our own heat capacities. For 19 oxide and nitride films the median was 0.8 too, but that range was 0.5 to 1.6, and it predicted the changes between one laboratory's films no better than assuming none. In–Zn and In–Ga–Zn oxides read 0.45 to 0.75, and no oxide of Hf or Zr could be checked. Other temperatures are nearly unchecked, and the cold values can be much lower still, as Si₃N₄'s was at 100 K.", "cautions": ["Some of these results are doubtful; see the notes after them."], "at_300_k_w_per_m_k": 1.25, "along_x_y_and_z_at_300_k_w_per_m_k": [1.31, 1.31, 1.14], "by_temperature_w_per_m_k": {"100 K": 0.47, "150 K": 0.75, "200 K": 0.967, "250 K": 1.13, "300 K": 1.25, "400 K": 1.42, "500 K": 1.53, "600 K": 1.59}, "notes_on_the_results": {"cautions": ["In this cell, halving or doubling the Gaussian changes the value at 100 K by 11%."]}}, "dielectric_response": {"method": "Perturbation theory in r²SCAN+rVV10 by our DFT code, on a shifted 2×2×2 mesh, with the ions' part from the harmonic modes at Γ. One soft mode can dominate that part in a cell.", "known_error": "These weren't themselves checked against measurements. In 356 oxide cells both constants were a median 2% above those of a method in VASP, whose static constant erred by about 25% against measured oxides. That one was 1.6 to 1.8 times too high for five of nine films with much La or Zr, and only 0.4 to 0.6 of the four highest measured constants, those of Nb₂O₅, SrTa₂O₆, LaLuO₃ and a bismuth borate.", "electronic_dielectric_constant": 3.83, "static_dielectric_constant": 8.11, "mean_born_charges_e": {"N": -2.41, "O": -2.02, "Si": 3.31, "Zr": 4.15}}, "run_times": ["r²SCAN+rVV10 relaxation, perturbation theory with a field and Allen–Feldman sums in our DFT code (98 atoms): 367 s on 16 vCPUs (AMD EPYC)."]}